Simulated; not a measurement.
{"formula": "CrAmO6", "space_group": "C2", "property": "magnetic ordering temperature, exchange couplings and magnons", "method": {"name": "r²SCAN+rVV10 fit to collinear orders' energies, with a classical Monte Carlo", "program": "The DFT code and UppASD 6.0.2", "known_error": "Our tests had too few crystals with such spins to give its error."}, "notes": ["The couplings are from the energies of collinear orders, with the relaxed crystal held. 20 runs were made, in cells of up to 32 atoms. The k-meshes have 24 to 54 points.", "The Curie–Weiss temperature is much rougher than an ordering temperature, and can have the wrong sign where couplings compete.", "With the same couplings, quantum spins S would have mean-field and Curie–Weiss temperatures (S + 1)/S times as large as these classical ones.", "The remaining notes are on the crystal's structure and ground state.", "Nearly all the compounds of Am from which the hull is built are copies of like elements' compounds, so a missing competing phase is likelier than usual.", "A partly filled 5f shell has several states in r²SCAN, and a calculation can end in one that is up to 0.1 eV per atom above the lowest, with another gap and another ranking of the magnetic orders. In our tests against measurement, r²SCAN bound trivalent americium too weakly, by about 0.8 eV for each Am atom, and tetravalent by 0.4. So it can make americium divalent where it really isn't.", "r²SCAN puts the filled 5f levels of americium too high and the empty ones too low, so the real gap may be much wider than r²SCAN's, as it was by 1.5 to 2 eV in our tests of three dioxides.", "r²SCAN+rVV10 can choose the wrong magnetic order, or give one to a crystal that really has none."], "caution": "The crystal's structure or ground state is in some doubt; see the notes after the results.", "values": {"curie_temperature_K": null}, "structure": {"cell": {"a": 4.357, "b": 11.697, "c": 4.28, "beta": 94.61}, "sites": [["Cr", "2a", 0, 0, 0], ["Am", "2a", 0, 0.7391, 0], ["O", "4c", 0.2007, 0.9093, 0.2247], ["O", "4c", 0.2291, 0.0806, 0.8044], ["O", "4c", 0.261, 0.7407, 0.7164]], "relaxed_in": "r²SCAN+rVV10", "starting_structure": "a guess, made by putting other elements into another crystal's structure, with its cell estimated from like compounds, by learned potentials and a fit to DFT's volumes"}, "ground_state": {"method": "r²SCAN+rVV10", "program": "dft", "energy_above_hull_meV_per_atom": 93, "magnetic_order": "ferromagnetic"}, "notes_on_the_results": {"notes": ["Because of the f moments of Am, none of the figures below is given as a value.", "They are fitted to E = −Σ J e·e over pairs of unit vectors, so a positive J favours parallel spins. There are 7 couplings, out to 7.7 Å, which take in those of longer bonds. Of the couplings, 1 is too small to tell from none, and taken as none. The fit misses the energies by 0.01 meV per spin, where those energies span 3.1 meV per spin. The spins are Am 3.0 μB, by the orders' net moments. Spin–orbit coupling is left out, and the functional describes the f moments of Am badly, so what follows may be far from the truth.", "The chief couplings in meV, each with the first atom's number of such neighbours: Am–Am +0.80 (2 at 4.28 Å), +0.51 (2 at 4.36 Å), −0.02 (2 at 5.86 Å), +0.24 (4 at 6.24 Å), −0.06 (2 at 6.35 Å), +0.03 (4 at 7.67 Å).", "All of one atom's couplings add up to: Am +3.52 meV.", "In the model this order is stable against every small turn, so no spiral, canting or other order lies lower.", "In a classical Monte Carlo (UppASD) it orders at 9.9 K, against 14 K in mean field. The Curie–Weiss temperature is +14 K for these classical spins.", "Magnons, by UppASD's linear spin-wave theory without anisotropy: their band is 4.3 meV wide, and the stiffness D of ħω = Dq² is 9.3 meV Å², the geometric mean of three principal values that run from 6.9 to 12. That is an exchange stiffness A of 0.10 pJ/m.", "The remaining notes are on the crystal's structure and ground state.", "The ground state's moments on americium are the spins alone, without the orbital moments that spin–orbit coupling brings. The real moments on americium, and their order, may be quite different, or they may vanish."]}, "run_times": {"this_property": ["r²SCAN+rVV10 single point, 6 runs (16 atoms, spin-polarised): from 1.9 min to 2.7 min (both of those: 48 k-points) on 4 vCPUs (Intel Xeon), summing to 13 min.", "r²SCAN+rVV10 single point, 14 runs (spin-polarised): from 40 s (16 atoms, 48 k-points) to 2.2 min (32 atoms, 24 k-points) on 16 vCPUs (Intel Xeon), summing to 16 min.", "UppASD, classical Heisenberg Monte Carlo temperature scan with the model's ground state and spin waves (1 spin and 8 couplings per cell, supercells of some thousands of spins): 16 s on 16 vCPUs (Intel Xeon).", "Together these used 5.2 vCPU-hours."]}}